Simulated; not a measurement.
{"formula": "La6SbAs3Te2", "space_group": "C2/m", "property": "orbital make-up of the electronic states", "method": {"name": "r²SCAN+rVV10, with Löwdin's projections of the states", "program": "our DFT code", "known_error": "In our tests on 61 crystals, our DFT code and VASP agreed within 0.05 eV on a centre and 1 point on a share nine times in ten, but another choice of orbitals often changes a share by 10 to 60% of itself, and typically moves a centre by 0.1 eV, or by 0.3 for an early metal's d and 0.7 for a metal's p."}, "notes": ["Our DFT code projects the states on free atoms' orbitals, made orthogonal by Löwdin's method, and our own script averages over energy, so counts and shares are approximate.", "A shell's centre is the mean energy of the middle 80% of its filled states, over all its element's atoms, and its marks are the means around their 10% and 90% points. Its count includes its share of the bonds, so a formally empty shell has one too.", "Energies are from the Fermi level, and states are counted down to −12 eV, or −17 for La 5d, Sb 5s, Sb 5p, As 4s, As 4p, Te 5s and Te 5p. A shell may have gaps between its marks, so its centre is a mean and needn't be a level. Weight in a distant band can pull a mark far out, and the centre too.", "Densities of states are of both spins, and are converged to about 5%, except beside narrow peaks and in dips. Those at the Fermi level are averaged over about 0.1 eV, so beside a steep edge they take in its tail.", "The rest of the states lies in shells that aren't named, such as most elements' outer s, or in no orbital, as between the atoms. Most metals' empty p shells aren't projected on, so their neighbours' counts and shares take in part of that weight.", "The d shell of La is wide enough to take in part of the neighbours' states, so its weight in the filled states and at the Fermi level can be too high.", "The f shell of La is empty in the free atom, so its count is mixed in from other states, and its weight in the filled states and at the Fermi level depends much on the projection.", "These states are calculated without spin–orbit coupling, which would split Sb 5p and Te 5p."], "values": {"filled_shells": {"La 5d": {"electrons_per_atom": 2.0, "centre_eV": null, "lower_mark_eV": null, "upper_mark_eV": -0.7}, "La 4f": {"electrons_per_atom": 0.2, "centre_eV": -2.13, "lower_mark_eV": -5.0, "upper_mark_eV": -0.4}, "Sb 5s": {"electrons_per_atom": 1.5, "centre_eV": -8.97, "lower_mark_eV": -9.1, "upper_mark_eV": -8.7}, "Sb 5p": {"electrons_per_atom": 3.7, "centre_eV": -2.1, "lower_mark_eV": -3.3, "upper_mark_eV": -1.5}, "As 4s": {"electrons_per_atom": 1.5, "centre_eV": -10.5, "lower_mark_eV": -10.6, "upper_mark_eV": -10.4}, "As 4p": {"electrons_per_atom": 3.8, "centre_eV": -2.53, "lower_mark_eV": -3.4, "upper_mark_eV": -1.9}, "Te 5s": {"electrons_per_atom": 1.6, "centre_eV": -11.89, "lower_mark_eV": -12.0, "upper_mark_eV": -11.6}, "Te 5p": {"electrons_per_atom": 4.4, "centre_eV": -3.62, "lower_mark_eV": -4.3, "upper_mark_eV": -2.4}}, "states_at_the_fermi_level_per_eV_per_atom": 0.37, "mean_states_per_eV_per_atom_in_ranges_from_the_fermi_level": {"−1.5 to 0 eV": 0.16, "−0.3 to 0 eV": 0.3, "0 to 0.3 eV": 0.42, "0 to 1.5 eV": 0.8}, "shares_at_the_fermi_level_percent": {"La 5d": 76, "La 4f": 11, "As 4p": 4, "Te 5p": 3, "Sb 5p": 2, "the rest": 4}, "states_at_the_fermi_level_per_eV_per_atom_of_its_element": {"La 5d": 0.57, "La 4f": 0.079, "Sb 5s": 0.002, "Sb 5p": 0.096, "As 4s": 0.002, "As 4p": 0.062, "Te 5s": 0.002, "Te 5p": 0.065}}, "structure": {"cell": {"a": 19.57, "b": 4.449, "c": 8.996, "beta": 104.19}, "sites": [["La", "4i", 0.1604, 0, 0.5976], ["La", "4i", 0.1699, 0, 0.0691], ["La", "4i", 0.4953, 0, 0.2572], ["Sb", "2a", 0, 0, 0], ["As", "2c", 0, 0, 0.5], ["As", "4i", 0.3325, 0, 0.167], ["Te", "4i", 0.3323, 0, 0.6646]], "relaxed_in": "r²SCAN+rVV10", "starting_structure": "a calculated one from the Alexandria database"}, "ground_state": {"method": "r²SCAN+rVV10", "program": "our DFT code", "energy_above_hull_meV_per_atom": 4, "magnetic_order": "none"}, "notes_on_the_results": {"notes": ["Part of La 5d lies far down, among the s bands, which pull its lower mark down to −8.2 eV, and can pull its centre too, which comes out at −2.89 eV, so neither is given as a value.", "Within 1.5 eV of the Fermi level the density of states, per eV and atom and averaged over about 0.1 eV, is highest (2.13) at the upper end of that range. Within 1.5 eV of the Fermi level it is lowest (0.032) at −0.95 eV."]}, "run_times": {"this_property": ["Our DFT code, r²SCAN+rVV10 single point with density of states (12 atoms, 256 k-points, 1,800-point k-mesh for the density of states): 2.4 min on 16 vCPUs (AMD EPYC)."]}}